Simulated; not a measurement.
{"title": "HCl breaking the last Si–N back bond of (*N)SiF₃, on amorphous Si₃N₄ with 4.3 F and 4.3 NH per nm² (after 2 HF), at site 1", "sort": "cleavage of the last back bond", "process": "chemical etching, by neutral molecules or atoms in a vacuum, with no ions, light or solvent", "equation": "(*N)SiF₃ + HCl(g) → *NH + SiClF₃(g)", "notation": "A star marks an atom that is bound to the rest of the solid, a dot a dangling bond, and (g) one molecule or atom in the gas.", "surface": "amorphous Si₃N₄ with 4.3 F and 4.3 NH per nm². The surface had already been through (*N)₃SiF + HF(g) → (*N)₂SiF₂ + *NH. Then came (*N)₂SiF₂ + HF(g) → (*N)SiF₃ + *NH. Each earlier step gave the lowest such product that a search found, whatever its barrier. The values are those of this slab's site 1 alone, and a glass's other sites can differ widely, even with the same formula.", "molecules": ["HCl, hydrogen chloride"], "series": [{"series": "A molecule breaks one of a surface atom's bonds (the proton's relay: none; the surface: amorphous Si₃N₄ with 4.3 F and 4.3 NH per nm²; the site: 1; the bond: to *N (a back bond); the atom's end groups: F₃; the atom's bonds to the solid: 1; the earlier steps: 2 × HF)", "what_changes": "the etchant", "here": "HCl"}, {"series": "A molecule breaks one of a surface atom's bonds (the etchant: HCl; the proton's relay: none; the atom's end groups: F₃; the atom's bonds to the solid: 1; the earlier steps: 2 × HF; the kind of bond: one to the solid)", "what_changes": "the surface and its site", "here": "amorphous Si₃N₄ with 4.3 F and 4.3 NH per nm²; site 1; (*N)SiF₃; bond to *N (a back bond)"}, {"series": "A molecule breaks one of a surface atom's bonds (the etchant: HCl; the proton's relay: none; the surface: amorphous Si₃N₄ with 4.3 F and 4.3 NH per nm²; the site: 1; the atom's end groups at first: F; the kind of bond: one to the solid; the earlier steps' gas: HF)", "what_changes": "the number of earlier steps on that atom", "here": "2, (*N)SiF₃, bond to *N (a back bond)"}], "method": {"slab": "The slab was cut from a glass that learned NEP potentials quenched from the melt, and that r²SCAN+rVV10 relaxed to zero stress. Its lower part is held, and the cut bonds there are capped with H. The learned PET-MAD-S 1.6 annealed both the glass and the slab's top, and r²SCAN+rVV10 then chose among several forms. For this record DFT relaxed all but the 39 held atoms of the slab's 99 (Si₃₁N₄₁H₂₀F₇), in a periodic cell of 10.73 by 10.87 Å at 87° (1.16 nm²) that is 25 Å high. The cell's sides and the held atoms' places were set beforehand, with our DFT code, another plane-wave PAW code.", "dft": "Plane-wave PAW DFT in VASP 6.6.1, with a cutoff of 500 eV, the Γ point alone, Gaussian smearing of 0.01 eV and a dipole correction. Each gas is one molecule in a box, at the same cutoff. The PAW datasets are VASP's Cl_h, F_GW_new, H_GW, N_GW_new and Si, whose projectors are applied in real space on slabs. Structures were converged on r²SCAN+rVV10's own forces, to 0.03 eV/Å unless a doubt says otherwise, by our optimiser, in which a learned potential only chooses the next point. Each energy is then a single point from a fresh start, with its total moment held at a whole number. Where a closed shell on a slab had orbitals that polarise easily, or a narrow gap, a start with opposed moments was tried too, and a triplet if that won, if the gap was narrow or, in r²SCAN+rVV10, if one atom had filled and empty levels close together. A molecule with a small gap was tried at other total moments. Other methods began from r²SCAN+rVV10's moments, and on a slab kept an open shell's total. The lowest state is given, and that search can miss a lower one. The values in HSE06-D3(BJ), rev-vdW-DF2 and RPBE are such single points on r²SCAN+rVV10's structures, and not those methods' own minima or saddles. RPBE has no dispersion term, so can put a state that dispersion binds, as it does a large adsorbed molecule, far too high. Short launches in RPBE start each run, seed its spins, and print the charges of r²SCAN+rVV10's orbitals, which they then hold still. Their energies and forces, of which VASP can warn, aren't used. HSE06's exact exchange is on VASP's coarser grid (PRECFOCK = Fast), which by an estimate puts about 1% of such cases off by 0.02 to 0.05 eV, or over 10% of a small value.", "search": "Paths were searched with the potential PET-MAD (PET-MAD-S 1.6, learned from r²SCAN without spin), with D3(BJ) added. From 1 choice of reacting atoms it relaxed 109 poses with the bonds half made, tried to climb from 3 of them to saddles, and drove the bonds from 10 other starts, and found 10 paths, repeats included. 3 of the lowest paths were then tried in DFT. The record gives one that runs downhill from the gas if there is one, and otherwise the lowest, preferring those without side reactions. Each saddle has a negative curvature in DFT, and was followed down on both sides. A lower path, or another reaction altogether, may exist. Any barrier between the gas and the path's start wasn't searched for in DFT. Beside those counts, a second search from 21 new starts, with another learned potential, offered DFT one further path. The lowest product was also sought by a second search, from new starts.", "zero_point_terms": "They are harmonic, from the vibrations of 9 atoms at and around the reacting bonds, with all the others held. DFT's are from central differences of 0.03 Å, which soften the turning of an X–H, so that a free H₂'s or HF's reads up to about 200i cm⁻¹. "}, "known_errors": ["Where 17 saddles from the same search were set against experiments, mostly for small molecules on silicon and metals, r²SCAN+rVV10's energy from the gas was off by 0.38 eV on average (70% of their mean size), and too low in 16. Against seven measured activation energies of eliminations from silanes, halodisilanes and germanes in the gas, r²SCAN+rVV10 with zero-point terms was off by 0.18 eV on average (8%), and missed our mark on the changes between like reactions (0.28 eV off, or about 100% of their mean size). On those molecules ωB97M-V (7%) and CCSD(T) (5%) met our marks. The highest step of one atom's removal didn't predict the measured activation energies of eight whole etches of Si and SiO₂, and missed our mark. Three of those, all by halogens or their atoms, had a stage for which no path to a stable product was found, and the other five were off by 0.8 eV on average (about 80%). These checks, and any counts of repeated searches, are from calculations in our DFT code, another code. The quickest 26 of 28 steps that were searched afresh in both codes had the same sort of outcome, though in one a search found only a part of the path. Their r²SCAN+rVV10 barriers and other energies differed by a mean 0.018 eV (under 2%), and by at most 0.05 eV but for two reaction energies (0.13 and 0.28 eV), whose searches probably found different products. The other 2 weren't compared.", "In a random 44 steps with a whole barrier, a harder search from another seed moved that by a mean 0.04 eV (3%), and lowered no highest saddle by over 0.05 eV, but in two it found only a barrier 0.3 or 0.5 eV (5 or 48%) higher. Of eight with a partial or stray path, it lowered one by 1.05 eV (75% of those barriers' mean). Of 11 with no barrier, it gave a saddle in one. ", "Energies are electronic ones, extrapolated to no smearing, with no zero-point, thermal or entropy terms and no spin–orbit coupling. They hold for this slab and coverage, and the slab's size wasn't varied for this case.", "A surface that earlier steps prepared may not be in its lowest form. "], "doubts": ["This is one patch of 1.2 nm² of one glass, whose sites differ from each other and from other patches'. Its top has tetrahedra that share an edge, which may be unusually reactive."], "reacting_bonds": {"mechanism_searched": "The reacting Si atom gains Cl, and the N atom from which it parts gains H.", "site_and_mechanism": "directly", "bonds_to_form": ["Si71–Cl100", "N70–H101"], "bonds_to_break": ["Cl100–H101", "Si71–N70"]}, "outcome": "Two saddles were found on the path.", "values": [{"quantity": "barrier", "definition": "The energy of saddle 1 less that of the path's start. It's the path's largest rise from a minimum to a later saddle.", "eV": {"r²SCAN+rVV10": 0.95, "HSE06-D3(BJ)": 1.01, "rev-vdW-DF2": 0.95, "RPBE": 1.22}, "agreement": "The slab's 3 methods with dispersion span 0.06 eV, or 6% of r²SCAN+rVV10's value.", "zero_point_term_to_add_eV": {"r²SCAN+rVV10": 0.08}}, {"quantity": "saddle's energy from the gas", "definition": "The energy of saddle 1 less that of the reactants apart. It's negative where the saddle lies below the gas's level.", "eV": {"r²SCAN+rVV10": 0.6, "HSE06-D3(BJ)": 0.66, "rev-vdW-DF2": 0.63, "RPBE": 1.25}, "agreement": "The slab's 3 methods with dispersion agree on the sign, and span 0.06 eV, or 10% of r²SCAN+rVV10's value. RPBE, without dispersion, has the same sign as r²SCAN+rVV10.", "zero_point_term_to_add_eV": {"r²SCAN+rVV10": 0.13}}, {"quantity": "reverse barrier", "definition": "The energy of saddle 1 less that of the path's end. It's the largest such rise on the way back from the path's end.", "eV": {"r²SCAN+rVV10": 0.82, "HSE06-D3(BJ)": 0.84, "rev-vdW-DF2": 0.82, "RPBE": 1.33}, "agreement": "The slab's 3 methods with dispersion span 0.02 eV, or 2% of r²SCAN+rVV10's value.", "zero_point_term_to_add_eV": {"r²SCAN+rVV10": -0.01}}, {"quantity": "adsorption energy", "definition": "The energy of the path's start less that of the reactants apart. It's negative where the gas binds, before it reacts. Only places near the reacting sites were searched.", "eV": {"r²SCAN+rVV10": -0.35, "HSE06-D3(BJ)": -0.35, "rev-vdW-DF2": -0.32, "RPBE": 0.02}, "agreement": "The slab's 3 methods with dispersion agree on the sign, and span 0.03 eV, or 9% of r²SCAN+rVV10's value.", "zero_point_term_to_add_eV": {"r²SCAN+rVV10": 0.04}}, {"quantity": "reaction energy", "definition": "The energy of the products apart less that of the reactants apart. It's negative where the step releases energy. The surface after was relaxed from this path's end, and may not be in its lowest form.", "eV": {"r²SCAN+rVV10": 0.14, "HSE06-D3(BJ)": 0.22, "rev-vdW-DF2": 0.1, "RPBE": -0.28}, "agreement": "The slab's 3 methods with dispersion agree on the sign, and span 0.12 eV, or 86% of r²SCAN+rVV10's value. RPBE, without dispersion, has the opposite sign to r²SCAN+rVV10.", "zero_point_term_to_add_eV": {"r²SCAN+rVV10": 0.11}}, {"quantity": "reaction energy before anything leaves", "definition": "The energy of the path's end less that of the reactants apart.", "eV": {"r²SCAN+rVV10": -0.22, "HSE06-D3(BJ)": -0.18, "rev-vdW-DF2": -0.19, "RPBE": -0.08}, "agreement": "The slab's 3 methods with dispersion agree on the sign, and span 0.04 eV, or 18% of r²SCAN+rVV10's value. RPBE, without dispersion, has the same sign as r²SCAN+rVV10.", "zero_point_term_to_add_eV": {"r²SCAN+rVV10": 0.13}}, {"quantity": "desorption energy of what leaves", "definition": "The energy of the products apart less that of the path's end. It includes the surface's relaxation afterwards, and no barrier to it was searched for.", "eV": {"r²SCAN+rVV10": 0.36, "HSE06-D3(BJ)": 0.4, "rev-vdW-DF2": 0.29, "RPBE": -0.2}, "agreement": "The slab's 3 methods with dispersion agree on the sign, and span 0.11 eV, or 31% of r²SCAN+rVV10's value. RPBE, without dispersion, has the opposite sign to r²SCAN+rVV10.", "zero_point_term_to_add_eV": {"r²SCAN+rVV10": -0.02}}], "rate_constants": {"about": "log₁₀ of rates in s⁻¹ over one saddle at one site, by harmonic transition-state theory. Each takes its method's energies, and r²SCAN+rVV10's quantum vibrations of the atoms that the zero-point terms cover, with those under 50 cm⁻¹ raised to that. The spread is that of the methods with dispersion. It isn't the whole error, since tunnelling, other paths, anharmonic motion and the other atoms' entropy are left out. None is given where a barrier is too low for the theory, or from a molecule that the method binds by under 3kT. They haven't been checked against measurements, and aren't rates of growth or etching.", "tables": [{"of": "From the gas over saddle 1. It's for a free site and an ideal gas at 1 Torr, and holds while adsorbed molecules mostly desorb again. None is given where they would mostly fill the site.", "rates": [{"celsius": 25, "log10_per_second": {"r²SCAN+rVV10": -10.3, "HSE06-D3(BJ)": -11.3, "rev-vdW-DF2": -10.7, "RPBE": -21.2}, "spread_in_decades": 1.0}, {"celsius": 250, "log10_per_second": {"r²SCAN+rVV10": -5.2, "HSE06-D3(BJ)": -5.8, "rev-vdW-DF2": -5.4, "RPBE": -11.4}, "spread_in_decades": 0.6}, {"celsius": 600, "log10_per_second": {"r²SCAN+rVV10": -2.4, "HSE06-D3(BJ)": -2.7, "rev-vdW-DF2": -2.6, "RPBE": -6.1}, "spread_in_decades": 0.3}]}, {"of": "From the path's start over saddle 1. The molecule can desorb instead, so this doesn't rank gases by how readily they react.", "rates": [{"celsius": 25, "log10_per_second": {"r²SCAN+rVV10": -6.2, "HSE06-D3(BJ)": -7.2, "rev-vdW-DF2": -6.1, "RPBE": null}, "spread_in_decades": 1.1}, {"celsius": 250, "log10_per_second": {"r²SCAN+rVV10": 1.1, "HSE06-D3(BJ)": 0.5, "rev-vdW-DF2": 1.1, "RPBE": null}, "spread_in_decades": 0.6}, {"celsius": 600, "log10_per_second": {"r²SCAN+rVV10": 4.9, "HSE06-D3(BJ)": 4.5, "rev-vdW-DF2": 4.9, "RPBE": null}, "spread_in_decades": 0.4}]}, {"of": "Backwards from the path's end over saddle 1. The molecule can desorb instead, so this doesn't rank gases by how readily they react.", "rates": [{"celsius": 25, "log10_per_second": {"r²SCAN+rVV10": -2.3, "HSE06-D3(BJ)": -2.5, "rev-vdW-DF2": -2.2, "RPBE": null}, "spread_in_decades": 0.3}, {"celsius": 250, "log10_per_second": {"r²SCAN+rVV10": 3.6, "HSE06-D3(BJ)": 3.5, "rev-vdW-DF2": 3.6, "RPBE": null}, "spread_in_decades": 0.1}, {"celsius": 600, "log10_per_second": {"r²SCAN+rVV10": 6.7, "HSE06-D3(BJ)": 6.6, "rev-vdW-DF2": 6.7, "RPBE": null}, "spread_in_decades": 0.1}]}]}, "notes": ["The search met a form of the surface 0.04 eV below the one that it began from, and energies count from the lower. A state that doesn't share that form may be too high by about as much.", "A separate search over sites and conformers found no product of this equation alone that lies more than 0.05 eV below this path's."], "states": {"about": "All of these are r²SCAN+rVV10's, unless a key names another method. An atom's number is its place in the cell, and a bonded neighbour is any atom within about 1.3 times the sum of the covalent radii, which at a saddle can be a mere contact. Energies count from the surface before the step, with any arriving gas far away. An imaginary wavenumber is from DFT's curvature along a direction that the optimiser's model gave, so its size is roughly a lower limit. Stiff vibrations are the harmonic ones above 1300 cm⁻¹, of the atoms around the reacting bonds alone. A slab's gap and edges are those of the whole thin slab at its k-points, surface states and underside included, so they aren't the material's own. Where a molecule has no bound empty level, its LUMO is a state of its box. The dipole is the whole cell's, and is positive where its positive end is on top. Bader's charges are from VASP's smooth valence density, in basins that critic2 found, and in tests lay up to 0.23 e from those of our DFT code (about 6% of Si's, and 10% of H's). ", "in_order": [{"state": "the surface before the step", "is": "a minimum", "lengths_Å": {"Si71–N70": 1.68}, "bonded_neighbours_Å": {"N70": "Si71 1.68, Si69 1.72, Si60 1.77", "Si71": "F98 1.57, F95 1.57, F96 1.58, N70 1.68"}, "bader_charges_e": {"N70": -2.32, "Si71": 3.25}, "gap_eV": {"r²SCAN+rVV10": 4.22, "HSE06-D3(BJ)": 5.09}, "band_edges_from_the_vacuum_eV": {"r²SCAN+rVV10": {"highest_filled": -6.39, "lowest_empty": -2.17}, "HSE06-D3(BJ)": {"highest_filled": -7.08, "lowest_empty": -1.99}}, "dipole_e_Å": -0.7}, {"state": "the arriving gas", "is": "a molecule of HCl", "lengths_Å": {"Cl100–H101": 1.28}, "stiff_vibrations_per_cm": [2979], "bonded_neighbours_Å": {"Cl100": "H101 1.28", "H101": "Cl100 1.28"}, "bader_charges_e": {"Cl100": -0.3, "H101": 0.3}, "homo_lumo_gap_eV": {"r²SCAN+rVV10": 7.79, "HSE06-D3(BJ)": 8.3}}, {"state": "the path's start", "is": "a minimum", "energy_eV": -0.35, "lengths_Å": {"Si71–Cl100": 3.81, "N70–H101": 3.79, "Cl100–H101": 1.29, "Si71–N70": 1.68}, "stiff_vibrations_per_cm": [2897], "bonded_neighbours_Å": {"N70": "Si71 1.68, Si69 1.73, Si60 1.77", "Si71": "F95 1.57, F96 1.58, F98 1.58, N70 1.68", "Cl100": "H101 1.29", "H101": "Cl100 1.29"}, "bader_charges_e": {"N70": -2.32, "Si71": 3.25, "Cl100": -0.33, "H101": 0.35, "sum over the atoms from the gas": 0.02}, "gap_eV": {"r²SCAN+rVV10": 4.22, "HSE06-D3(BJ)": 5.07}, "dipole_e_Å": -0.65}, {"state": "saddle 1", "is": "a saddle", "energy_eV": 0.6, "lengths_Å": {"Si71–Cl100": 2.69, "N70–H101": 1.06, "Cl100–H101": 2.02, "Si71–N70": 1.81}, "angles_deg": {"H101–Cl100–Si71": 51, "N70–Si71–Cl100": 74, "Cl100–H101–N70": 128, "Si71–N70–H101": 92}, "stiff_vibrations_per_cm": [2826], "bonded_neighbours_Å": {"N70": "H101 1.06, Si69 1.79, Si71 1.81, Si60 1.90", "Si71": "F98 1.56, F95 1.56, F96 1.60, N70 1.81, Cl100 2.69", "Cl100": "Si71 2.69", "H101": "N70 1.06"}, "bader_charges_e": {"N70": -2.12, "Si71": 3.22, "Cl100": -0.73, "H101": 0.52}, "gap_eV": {"r²SCAN+rVV10": 4.27, "HSE06-D3(BJ)": 5.07}, "dipole_e_Å": -1.23}, {"state": "intermediate 1", "is": "a minimum", "energy_eV": 0.41, "lengths_Å": {"Si71–Cl100": 2.24, "N70–H101": 1.03, "Cl100–H101": 2.28, "Si71–N70": 1.86}}, {"state": "saddle 2", "is": "a saddle", "energy_eV": 0.55, "lengths_Å": {"Si71–Cl100": 2.17, "N70–H101": 1.03, "Cl100–H101": 2.43, "Si71–N70": 1.98}, "angles_deg": {"H101–Cl100–Si71": 59, "N70–Si71–Cl100": 83, "Cl100–H101–N70": 98, "Si71–N70–H101": 93}, "stiff_vibrations_per_cm": [3359], "bonded_neighbours_Å": {"N70": "H101 1.03, Si69 1.78, Si60 1.86, Si71 1.98", "Si71": "F95 1.58, F98 1.59, F96 1.64, N70 1.98, Cl100 2.17", "Cl100": "Si71 2.17", "H101": "N70 1.03"}, "bader_charges_e": {"N70": -2.0, "Si71": 3.19, "Cl100": -0.75, "H101": 0.47}, "gap_eV": {"r²SCAN+rVV10": 4.25, "HSE06-D3(BJ)": 5.1}, "dipole_e_Å": -1.12}, {"state": "the path's end", "is": "a minimum", "energy_eV": -0.22, "lengths_Å": {"Si71–Cl100": 1.99, "N70–H101": 1.01, "Cl100–H101": 3.18, "Si71–N70": 3.56}, "stiff_vibrations_per_cm": [3533], "bonded_neighbours_Å": {"N70": "H101 1.01, Si69 1.71, Si60 1.75", "Si71": "F98 1.56, F96 1.57, F95 1.57, Cl100 1.99", "Cl100": "Si71 1.99", "H101": "N70 1.01"}, "bader_charges_e": {"N70": -1.99, "Si71": 3.21, "Cl100": -0.73, "H101": 0.46}, "gap_eV": {"r²SCAN+rVV10": 4.19, "HSE06-D3(BJ)": 5.05}, "dipole_e_Å": -0.32}, {"state": "the surface after the step", "is": "a minimum", "lengths_Å": {"N70–H101": 1.01}, "stiff_vibrations_per_cm": [3563], "bonded_neighbours_Å": {"N70": "H101 1.01, Si69 1.71, Si60 1.74", "H101": "N70 1.01"}, "bader_charges_e": {"N70": -2.0, "H101": 0.47}, "gap_eV": {"r²SCAN+rVV10": 4.2, "HSE06-D3(BJ)": 5.07}, "band_edges_from_the_vacuum_eV": {"r²SCAN+rVV10": {"highest_filled": -5.73, "lowest_empty": -1.52}, "HSE06-D3(BJ)": {"highest_filled": -6.4, "lowest_empty": -1.34}}, "dipole_e_Å": -0.28}, {"state": "the leaving gas", "is": "a molecule of SiClF₃", "lengths_Å": {"Si71–Cl100": 2.0}, "bonded_neighbours_Å": {"Si71": "F95 1.57, F96 1.57, F98 1.57, Cl100 2.00", "Cl100": "Si71 2.00"}, "bader_charges_e": {"Si71": 3.22, "Cl100": -0.74}, "homo_lumo_gap_eV": {"r²SCAN+rVV10": 8.68, "HSE06-D3(BJ)": 9.22}}]}, "structures": {"about": "Positions in Å of the reacting groups and the atoms that hold them, with the vacuum along +z. The minima and saddles are r²SCAN+rVV10's. The slab is periodic in its plane, so two bonded atoms may be printed a cell apart.", "the path's start": "Si60 4.49 10.63 12.25; Si69 2.19 9.31 12.91; N70 3.27 10.50 13.53; Si71 3.01 11.27 14.99; F95 2.94 10.26 16.20; F96 1.66 12.08 15.02; F98 4.18 12.29 15.31; Cl100 6.57 10.18 15.82; H101 6.12 11.39 15.87", "saddle 1": "Si60 4.56 10.63 12.18; Si69 2.17 9.25 12.94; N70 3.39 10.35 13.65; Si71 3.09 11.46 15.04; F95 2.78 10.67 16.36; F96 1.62 11.95 14.63; F98 3.85 12.82 15.15; Cl100 5.55 10.46 15.41; H101 4.07 9.78 14.21", "saddle 2": "Si60 4.53 10.63 12.21; Si69 2.18 9.26 12.95; N70 3.40 10.34 13.66; Si71 3.01 11.50 15.21; F95 2.55 10.35 16.20; F96 1.60 11.82 14.42; F98 2.97 12.91 15.95; Cl100 5.16 11.42 15.49; H101 3.99 9.72 14.21", "the path's end": "Si60 4.48 10.63 12.25; Si69 2.19 9.33 12.92; N70 3.26 10.54 13.50; Si71 2.28 12.63 16.21; F95 2.38 11.08 16.48; F96 1.25 12.85 15.05; F98 1.71 13.31 17.50; Cl100 4.09 13.34 15.77; H101 3.53 10.49 14.47"}, "run_times": ["search for the lowest product with the learned potential PET-MAD and D3(BJ), 3 runs (97 to 101 atoms): 287 to 396 s each on 16 vCPUs (AMD EPYC, Intel Xeon).", "r²SCAN+rVV10 relaxation in VASP, with the learned potential PET-MAD choosing the steps, 2 runs (95 to 97 atoms): 328 to 342 s each on 16 vCPUs (AMD EPYC).", "r²SCAN+rVV10 single point in VASP, after a rough start in RPBE, 18 runs (95 to 101 atoms): 138 to 576 s each on 32 vCPUs (AMD EPYC, Intel Xeon).", "r²SCAN+rVV10 relaxation of a molecule in VASP, with the learned potential PET-MAD choosing the steps, 4 runs (2 to 5 atoms): 57 to 207 s each on 8 vCPUs (AMD EPYC, Intel Xeon).", "r²SCAN+rVV10 single point of a molecule in VASP, after a rough start in RPBE, 4 runs (2 to 5 atoms): 91 to 113 s each on 8 vCPUs (AMD EPYC, Intel Xeon).", "r²SCAN+rVV10 relaxation in VASP, with the learned potential PET-MAD choosing the steps, 11 runs (96 to 101 atoms): 210 to 539 s each on 32 vCPUs (AMD EPYC, Intel Xeon).", "relaxations with the learned potential PET-MAD and D3(BJ) (99 atoms): 523 s on 8 vCPUs (AMD EPYC).", "search for the step's paths with the learned potential PET-MAD and D3(BJ) (101 atoms): 3,463 s on 16 vCPUs (Intel Xeon).", "starts for a second search with the learned potential PET-MAD and D3(BJ) (101 atoms): 535 s on 8 vCPUs (AMD EPYC).", "searches for saddles and their ends with a learned potential, and not DFT (101 atoms): 35 s on one shared H100.", "single points on a second search's paths with the learned potential PET-MAD and D3(BJ) (101 atoms): 205 s on 4 vCPUs (AMD EPYC).", "r²SCAN+rVV10 search for saddles and their ends in VASP, with the learned potential PET-MAD choosing the steps (101 atoms): 3,100 s on 32 vCPUs (AMD EPYC).", "first guesses at the step's saddles with the learned potential PET-MAD and D3(BJ) (101 atoms): 583 s on 16 vCPUs (AMD EPYC).", "relaxations with a learned potential, and not DFT (96 atoms): 23 s on one shared H100.", "checks of the proposed structures with the learned potential PET-MAD and D3(BJ) (101 atoms): 62 s on 8 vCPUs (Intel Xeon).", "rev-vdW-DF2 single point of a molecule in VASP, after a rough start in RPBE, 2 runs (2 to 5 atoms): 45 to 48 s each on 8 vCPUs (AMD EPYC).", "RPBE single point of a molecule in VASP, after a rough start in RPBE, 2 runs (2 to 5 atoms): 25 to 26 s each on 8 vCPUs (AMD EPYC).", "HSE06-D3(BJ) single point of a molecule in VASP, after a rough start in RPBE, 2 runs (2 to 5 atoms): 36 to 37 s each on 8 vCPUs (AMD EPYC).", "rev-vdW-DF2 single point in VASP, after a rough start in RPBE, 6 runs (96 to 101 atoms): 94 to 165 s each on 16 vCPUs (AMD EPYC, Intel Xeon).", "RPBE single point in VASP, after a rough start in RPBE, 6 runs (96 to 101 atoms): 86 to 146 s each on 16 vCPUs (AMD EPYC, Intel Xeon).", "HSE06-D3(BJ) single point in VASP, after a rough start in RPBE, 6 runs (96 to 101 atoms): 173 to 305 s each on 32 vCPUs (AMD EPYC, Intel Xeon).", "r²SCAN+rVV10 force constants by finite differences in VASP, 6 runs (96 to 101 atoms): 1,036 to 2,741 s each on 32 vCPUs (AMD EPYC, Intel Xeon).", "r²SCAN+rVV10 force constants by finite differences in VASP, 2 runs (2 to 5 atoms): 359 to 979 s each on 8 vCPUs (AMD EPYC)."]}